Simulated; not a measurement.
{"formula": "PtAu2", "space_group": "I4/mmm", "property": "electric field gradients and quadrupole couplings", "method": {"name": "r²SCAN", "program": "dft", "known_error": "These runs use's own PAW data, which differ from the ground state's."}, "notes": ["The gradients are for atoms at rest. Vzz is the tensor's principal value of largest size. A coupling is the size of eQVzz/h, for the isotope's tabulated quadrupole moment Q (Stone, IAEA, INDC(NDS)-0833, 2021).", "Spin–orbit coupling is left out, which can move the gradients at and beside Pt and Au. In our tests it moved some heavy elements' by next to nothing, and Bi's in Bi₂Se₃ by over half.", "We haven't compared a gradient at Pt with measurement, so the known error doesn't cover it."], "caution": "Some of these results are doubtful; see the notes after them.", "values": {"sites": {"Pt": {"Vzz_1e21_V_per_m2": -1.42, "asymmetry": 0.0}, "Au": {"Vzz_1e21_V_per_m2": -1.47, "asymmetry": 0.0, "Vzz_axis": "along c", "isotope": "197Au", "quadrupole_coupling_size_MHz": 19.4, "highest_NQR_line_MHz": 9.71}}}, "structure": {"cell": {"a": 2.862, "c": 12.228}, "sites": [["Pt", "2a", 0, 0, 0], ["Au", "4e", 0, 0, 0.3361]], "relaxed_in": "r²SCAN", "starting_structure": "a calculated one from the Alexandria database"}, "ground_state": {"method": "r²SCAN", "program": "dft", "energy_above_hull_meV_per_atom": 31, "magnetic_order": "none"}, "notes_on_the_results": {"notes": ["By Löwdin's projections in the DFT code, Au's d orbitals hold 9.73 electrons, and dxy + dx²−y² − (dxz + dyz)/2 − dz² is 0.00, with z along the axis of Vzz. These counts move charge from anions to cations, so they compare only between sites with like neighbours, and to about 0.03 electron. A positive imbalance makes Vzz more positive, but uneven p orbitals, which aren't counted, often outweigh it.", "The gradient at Pt is what is left of large parts that cancel.", "The gradient at Au is less sure than the known error says. Those of linear gold(I) were 11 to 38% too small, and those of square-planar gold(III) up to 1.9 mm/s off, most of all where the measured one is near zero.", "At Pt, a coarser mesh of k-points may change the gradient by up to a quarter, or by 0.04 × 10²¹ V/m² where it is small.", "The remaining notes are on the crystal's structure and ground state.", "Another structure of this formula, one from Alexandria in space group P-3m1, lies 18 meV per atom below the crystal."]}, "run_times": {"this_property": ["r²SCAN single point with electric field gradients (3 atoms, 19,773 k-points): 47 s on 4 vCPUs (Intel Xeon).", "r²SCAN single point with electric field gradients on a coarser k-mesh as a check (3 atoms, 8,000 k-points): 23 s on 4 vCPUs (Intel Xeon).", "r²SCAN single point (3 atoms, 4,096 k-points): 22 s on 4 vCPUs (Intel Xeon).", "Together these used 6.1 vCPU-minutes."]}}